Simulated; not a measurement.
{"step": "CH3CH2CH2C* → CH3CH2CHC* + H*", "face": "Ni₂Al₃(10-11)", "about": "Part of a network of reactions for the thermal atomic layer deposition of Ni2Al3 on itself. The slab was cut from the crystal at rev-vdW-DF2's lattice (a = 4.023, c = 4.895 Å), and is 8.5 Å thick, with its lowest 56% of atoms held and Al outermost. In rev-vdW-DF2 it had the lowest surface energy of 27 endings of 9 low-index faces that aren't polar, each in its smallest cell, at chemical potentials midway between those of the film's equilibria with its two neighbouring solids. In rev-vdW-DF2's tests of this slab with Cl, CO and an adatom, a finer k-mesh than the energies' moved an energy of adsorption by up to 0.01 eV (0.9%), a wider cell (where the site was the same) by 0.01 eV (0.9%), and more held layers by 0.04 eV (2.9%), where the percentages are of those energies' mean size.", "method": "Plane-wave PAW DFT in our DFT code. rev-vdW-DF2 made the structures and vibrations, from starts that learned potentials proposed, and r²SCAN+rVV10, optB88-vdW and RPBE are single points on those structures. optB88-vdW is close kin to rev-vdW-DF2, so their agreement shows little, and RPBE has no dispersion, so it binds large fragments too weakly. A star marks what is adsorbed. Each fragment is alone in its cell on a clean face, where a film that grows is crowded and rough. Energies are electronic, with no zero-point energy unless they say so. The slab is Al60Ni30, with its lowest 50 atoms held, in a cell of 1.21 nm² by 27.5 Å, with a dipole correction. Its k-mesh is 2×2 shifted for structures and 3×3 for energies, which are extrapolated from a Gaussian smearing of 0.2 eV. Each energy had a search for lower electronic states. rev-vdW-DF2's also tested for a magnet, and the other methods have spin only where it found one. Wavenumbers are with the slab held still, so by the reduced mass the stretch of a bond to one of its atoms is too low, by up to about half where that atom is much the lighter. Reactants and products are each at their lowest found, and apart, from runs that aren't among those timed here. Atoms count as bonded within 1.22 times the sum of their covalent radii plus 0.1 Å, and hollows of different stacking aren't told apart.", "search": "The learned potential PET-MAD began 18 scans and 40 guesses with the bonds half made, and refined the lowest, which it also tried at 24 other places. Another learned potential climbed from 32 copies of the lowest tops. DFT tried 2 of the lowest paths, and a lower one may exist. Moves between sites and conformers are taken to be faster than the step. One calculator jumped between all these structures, which is the likely cause of any warning on its trajectory's energy.", "known_errors": ["Against 15 barriers of small molecules on Ru, Rh, Ir and NiAl, derived from measurements (three are those of functionals that match molecular beams, one of them RPBE), the mean absolute error was 0.41 eV (46% of the mean size) in rev-vdW-DF2, 0.50 (55%) in r²SCAN+rVV10, 0.35 (39%) in optB88-vdW and 0.16 (18%) in RPBE. On average rev-vdW-DF2 put the 7 from the gas 0.56 eV (77%) too low, the 5 splittings on the surface 0.29 eV (31%) too low and the 3 recombinations 0.28 eV (22%) too high. In rev-vdW-DF2, 29 differences between them of over 0.2 eV (0.87 on average) were 58% off, and 86% had the right sign. So rev-vdW-DF2 missed our pass mark (0.2 eV and 25%, with differences under 50% off and 85% right in sign). RPBE met it. Trends between faces are barely tested. No measured case had a halogen, a precursor or a large ligand, or was on Mo or a silicide.", "A random 162 steps were searched again on PET-MAD alone, about three times as hard and from another seed. In rev-vdW-DF2 its top was over 0.1 eV lower (about 14% of a typical barrier) in 24, and that much higher in 11. Only 10 of the lower ones were converged saddles that lead to the products, and those were at most 0.5 eV lower.", "As a test of the program alone, VASP made r²SCAN+rVV10 single points on the same structures for 1099 steps of smaller fragments without spin. Its barriers differed from our DFT code's by a mean 0.004 eV (0.6% of their mean size), and by at most 0.03."], "outcome": "The top is a saddle that was converged on DFT's forces, with a negative curvature along its mode. DFT relaxations from its two sides gave the structures before and after it. Those could stop at 0.05 eV/Å, so either may be a shelf and no true minimum.", "top_above_the_reactants_eV": {"rev-vdW-DF2": 1.1, "r²SCAN+rVV10": 1.18, "optB88-vdW": 1.09, "RPBE": 1.2, "range": "0.11 eV, 10% of their mean size (0.09 eV without RPBE)"}, "reaction_energy_eV": {"rev-vdW-DF2": 0.26, "r²SCAN+rVV10": 0.31, "optB88-vdW": 0.21, "RPBE": 0.36, "range": "0.15 eV, 53% of their mean size (0.10 eV without RPBE)", "signs": "agree"}, "rates": {"about": "By transition-state theory, at kT/h over the highest in free energy of the top and the two sides, with no tunnelling, diffusion or count of equivalent paths. Where two fragments meet, a constant is per site, and is to be multiplied by both coverages. The adsorbate's atoms vibrate harmonically on a rigid slab, with imaginary modes and those under 50 cm⁻¹ raised to that, which understates the entropy of what is loosely bound.", "°C": [200, 300, 400], "forward": {"rev-vdW-DF2_zero_point_change_to_the_top_eV": -0.18, "rev-vdW-DF2_prefactor_over_the_top_at_300_°C_per_s": "6.7e+12", "log10_rate_constant_per_s": {"rev-vdW-DF2": [3.0, 4.8, 6.0], "r²SCAN+rVV10": [2.1, 4.0, 5.4], "optB88-vdW": [3.1, 4.8, 6.1], "RPBE": [1.8, 3.8, 5.2], "range": [1.3, 1.0, 0.9], "range_without_RPBE": [1.0, 0.8, 0.7]}}, "backward": {"rev-vdW-DF2_zero_point_change_to_the_top_eV": -0.01, "rev-vdW-DF2_prefactor_over_the_top_at_300_°C_per_s": "1.9e+13", "log10_rate_constant_per_s": {"rev-vdW-DF2": [4.4, 6.0, 7.1], "r²SCAN+rVV10": [4.1, 5.8, 6.9], "optB88-vdW": [4.0, 5.7, 6.9], "RPBE": [4.3, 5.9, 7.1], "range": [0.4, 0.3, 0.2], "range_without_RPBE": [0.4, 0.3, 0.2]}}}, "in_rev-vdW-DF2": {"apart": {"CH3CH2CH2C*": "C to 4 Al", "CH3CH2CHC*": "C to 4 Al; C to 1 Al", "H*": "H to 1 Al"}, "along_the_path": {"before": {"eV_against_the_top_on_the_structures_mesh": -1.11, "parting_C2–H4_Å": 1.11, "bonded": "C to 4 Al"}, "top": {"eV_against_the_top_on_the_structures_mesh": 0.0, "parting_C2–H4_Å": 1.94, "bonded": "C to 4 Al; H to 1 Al"}, "after": {"eV_against_the_top_on_the_structures_mesh": -0.42, "parting_C2–H4_Å": 3.78, "bonded": "C to 4 Al; C to 1 Al; H to 1 Al"}}, "at_the_top": {"bonds_to_the_slab_Å": {"C1–Al(s)": [2.03, 2.11, 2.12, 2.28], "H4–Al(s)": [1.67]}, "own_bonds_Å": {"C1–C2": 1.42, "C2–C5": 1.5, "C5–C8": 1.52}, "bader_charge_e": -2.46, "bader_charges_e": {"C1": -1.94, "C2": -0.03, "C5": 0.04, "C8": 0.03}, "work_function_eV": {"clean": 3.87, "with_it": 3.53}, "largest_move_of_a_slab_atom_Å": 0.43, "wavenumbers_cm-1": "430i 56 58 89 200 221 230 294 375 461 552 588 723 873 902 1025 1050 1095 1226 1237 1275 1360 1372 1386 1444 1450 1585 2873 2892 2944 2949 3008 3020", "structure_Å": "C1 0.00 0.00 0.94; C2 0.29 0.48 2.24; H3 1.22 0.15 2.75; H4 1.25 2.13 1.88; C5 -0.71 1.11 3.16; H6 -1.35 0.28 3.53; H7 -1.39 1.75 2.57; C8 -0.11 1.88 4.34; H9 -0.90 2.24 5.01; H10 0.57 1.24 4.92; H11 0.46 2.75 3.98; Al(s) -1.55 1.03 -0.07; Al(s) 1.64 -0.86 -0.07; Al(s) 1.11 1.86 0.24; Al(s) -0.94 -1.56 0.04"}}, "run_times": ["a search for a fragment's poses with the learned potential PET-MAD (101 atoms): 594 s on 16 vCPUs (Intel Xeon).", "a search for a step's saddles with the learned potential PET-MAD (101 atoms): 636 s on 16 vCPUs (AMD EPYC).", "rev-vdW-DF2 search for a saddle and its ends in our DFT code, with the learned potential PET-MAD choosing the steps (101 atoms): 652 s on 16 vCPUs (AMD EPYC).", "rev-vdW-DF2 relaxation of a slab in our DFT code (90 atoms): 31 s on 16 vCPUs (AMD EPYC).", "rev-vdW-DF2 single point on a slab in our DFT code, with a search for lower electronic states, 3 runs (90 to 101 atoms): 22 to 587 s each on 16 vCPUs (AMD EPYC, Intel Xeon).", "r²SCAN+rVV10 single point on a slab in our DFT code, with a search for lower electronic states, 2 runs (90 to 101 atoms): 208 to 209 s each on 16 vCPUs (Intel Xeon).", "optB88-vdW single point on a slab in our DFT code, with a search for lower electronic states, 2 runs (90 to 101 atoms): 117 to 123 s each on 16 vCPUs (Intel Xeon).", "RPBE single point on a slab in our DFT code, with a search for lower electronic states, 2 runs (90 to 101 atoms): 57 to 205 s each on 16 vCPUs (Intel Xeon).", "searches for saddles and their ends with a learned potential, and not DFT (101 atoms): 28 s on one shared H100.", "rev-vdW-DF2 force constants of an adsorbate by finite differences in our DFT code, 2 runs (101 atoms): 537 to 664 s each on 16 vCPUs (AMD EPYC, Intel Xeon)."]}